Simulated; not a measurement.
{"material": "amorphous SiO₂/largely crystalline HfO₂ with an oxide layer of 75% Mg and 25% La", "family": "dipole layers between amorphous silica and largely crystalline hafnia", "design": {"dopant": "La", "codopant": "Mg", "share": 75}, "added_cations_1e14_per_cm2": {"La": 1.81, "Mg": 5.44}, "method": "Learned potentials made this structure. NEP89 quenched the two films, and PET-MAD relaxed them, and then, with every mass set to 25 u, melted the middle of the stack at 5000 K, held it at 3200 K for 4.5 ps, cooled it to 1400 K in 9 ps and then to 100 K, and relaxed it. r²SCAN at 500 eV (PAW, Γ point, dipole correction) then relaxed it for up to 12 steps, towards 0.12 eV/Å. Atoms tagged 0 stayed where the potentials put them, and those tagged 2 moved as one body. The undoped stacks' and crystalline oxides' values were calculated beforehand in the DFT code, with the same PAW files. A threshold shift is the vacuum step of a blank, which is the same stack with a layer of HfO₂, less this stack's.", "check_against_measurements": "This method missed its check: for six elements, differences between mean shifts were 0.32 V off, where 0.25 was allowed and predicting no change gives 0.44. That supports a large change's direction, and not its size. The other quantities are unchecked.", "limits": "There is no silicon channel, gate metal or fixed charge, and the layer was put at the interface by hand. The potentials have no explicit long-range electrostatics. PET-MAD's energies favour large dipoles more than r²SCAN's do, so it probably exaggerates differences between layers. The slab's free faces can set its gap. The melt's height is fixed by an assumed volume for each oxide, which the added thickness mostly repeats.", "note": "This is one small glass. Its step scatters from glass to glass by 0.6 to 1.2 V, depending on the layer, so only the mean of many is a prediction. A state's shares are as the DFT code divides it among the atoms, and another division would give other shares.", "zero_of_the_shifts": "The blank only adds HfO₂ to HfO₂, which should shift nothing, yet its vacuum step lies 0.26 ± 0.05 V from that of the stack with no layer, for an unknown cause. So the zero of these shifts is unsure by about that much, and those from the blank were mostly more negative than the measured ones.", "threshold_shift_of_all_cells_V": {"mean": -0.414, "standard_error": 0.083, "cells": 127, "mean_from_the_stack_with_no_layer": -0.152}, "r2SCAN": {"vacuum_step_hafnia_less_silica_eV": -3.006, "slab_gap_eV": 3.096, "highest_filled_state_shares": {"O": 0.94, "Si": 0.04, "Hf": 0.0, "Mg": 0.02, "La": 0.0}, "lowest_empty_state_shares": {"O": 0.39, "Si": 0.0, "Hf": 0.61, "Mg": 0.0, "La": 0.0}, "threshold_shift_V": 1.462, "largest_force_left_eV_per_angstrom": 0.164, "dopants": {"La": {"effective_coordination_number": 4.98, "oxygen_bond_angstrom": 2.422, "share_of_its_oxygens_on_Si": 0.64, "share_of_its_oxygens_on_Hf": 0.55}, "Mg": {"effective_coordination_number": 3.99, "oxygen_bond_angstrom": 2.005, "share_of_its_oxygens_on_Si": 0.73, "share_of_its_oxygens_on_Hf": 0.45}}, "Si_O_Si_bridges": 39, "oxygens_on_one_Si": 18, "O_O_bonds": 0}, "structure_from_the_learned_potentials": {"cell_angstrom": [10.5, 10.5, 29.0], "elements": "O Si Si Si O O O Si O O O O O O O Si O O Si Si O O Si O O Si O O Si O Si O Si O Si O O O Si O O O O O Si Si O O O Si O O O O Si O O Si O O O O O Si O Si O Si Si Si O O O O O Hf O Hf O O Hf Hf Hf Hf Hf O O O Hf O O O O Hf O Hf O O O O O O O O O O O O O Hf O Hf Hf O Hf Hf O O O O Hf Hf O O O Hf O O Hf O Hf Hf Hf O O O Hf O O O O Hf O O O O Mg Mg Mg La O Mg O O O O Mg O Mg La O", "tags": "11101010011010101100010010001110100001111110111101101010100001010011101011112111111121212122222122121222122212212221111121112221112222112212212111111111111111111", "positions_angstrom": [[8.489, 1.779, 15.997], [5.618, 9.512, 10.311], [8.206, 0.765, 14.734], [6.634, 8.382, 7.734], [6.565, 0.539, 14.787], [3.826, 2.789, 9.049], [6.264, 9.518, 11.777], [9.465, 2.589, 8.502], [0.504, 2.255, 8.038], [4.975, 1.85, 13.39], [10.188, 6.316, 11.134], [0.215, 10.23, 7.995], [4.334, 8.495, 10.26], [9.564, 5.928, 6.314], [4.945, 0.492, 10.019], [0.152, 10.073, 6.36], [8.417, 1.546, 13.217], [5.954, 2.738, 10.652], [8.408, 1.641, 6.065], [4.251, 2.934, 7.509], [5.741, 6.997, 7.736], [2.29, 9.423, 11.781], [5.97, 5.375, 7.657], [7.142, 5.053, 6.593], [5.049, 5.138, 11.378], [5.689, 0.572, 6.327], [8.088, 7.968, 7.191], [10.138, 7.206, 8.625], [10.057, 1.801, 12.952], [8.88, 9.856, 14.822], [6.259, 4.432, 10.676], [8.391, 1.663, 7.7], [3.474, 2.381, 13.084], [6.766, 9.087, 9.176], [2.854, 0.858, 6.373], [1.548, 0.157, 5.701], [4.211, 0.313, 5.657], [1.365, 0.749, 10.182], [0.286, 7.368, 10.139], [6.441, 3.309, 14.96], [3.228, 3.833, 13.794], [6.985, 6.821, 14.116], [10.31, 3.312, 12.607], [4.683, 4.481, 7.21], [8.216, 6.334, 14.984], [3.057, 8.084, 11.193], [7.705, 5.2, 16.199], [9.225, 2.243, 10.043], [3.076, 2.492, 6.448], [5.657, 1.887, 14.834], [7.652, 4.337, 11.481], [6.43, 4.784, 9.093], [9.337, 5.499, 14.177], [9.149, 4.119, 8.105], [6.356, 4.261, 16.273], [2.651, 0.53, 7.983], [1.97, 7.29, 10.264], [9.586, 7.378, 7.091], [9.504, 0.503, 5.666], [8.792, 3.213, 5.666], [6.974, 1.133, 5.476], [2.524, 1.24, 13.747], [6.045, 9.573, 6.821], [1.494, 1.013, 14.966], [5.433, 1.809, 7.364], [8.686, 4.574, 6.611], [10.496, 8.937, 10.59], [0.92, 10.091, 11.212], [4.518, 2.017, 10.29], [1.196, 0.878, 8.617], [0.111, 0.445, 12.312], [10.424, 8.464, 6.194], [8.347, 2.702, 19.7], [10.247, 0.221, 17.683], [1.447, 0.009, 19.59], [8.343, 6.766, 18.093], [10.182, 1.322, 21.708], [3.065, 4.134, 19.498], [4.885, 8.026, 19.654], [8.512, 7.934, 19.768], [4.857, 1.542, 18.13], [10.128, 4.138, 19.396], [10.268, 9.308, 19.38], [6.646, 9.468, 19.342], [6.682, 5.101, 23.097], [10.045, 5.484, 17.778], [4.933, 9.053, 23.462], [4.984, 2.987, 19.791], [4.933, 7.685, 21.991], [3.175, 2.889, 17.972], [3.177, 3.851, 21.511], [6.682, 6.569, 21.702], [10.185, 3.85, 21.514], [10.181, 5.1, 23.1], [3.18, 1.322, 21.706], [8.554, 1.398, 18.004], [4.929, 3.804, 23.462], [1.434, 9.05, 23.463], [4.873, 0.091, 19.622], [10.181, 6.57, 21.707], [3.21, 0.239, 17.75], [1.434, 3.803, 23.474], [1.431, 0.992, 23.524], [8.432, 0.996, 23.522], [1.466, 9.982, 15.482], [8.428, 6.248, 23.521], [6.689, 3.848, 21.514], [4.933, 0.994, 23.516], [2.908, 8.061, 17.74], [4.932, 2.435, 21.99], [6.689, 9.098, 21.508], [1.455, 1.489, 18.145], [1.431, 7.684, 21.988], [1.43, 6.246, 23.521], [8.432, 7.687, 21.989], [1.467, 6.515, 18.026], [1.764, 2.125, 16.131], [4.972, 5.105, 16.31], [1.411, 2.701, 19.844], [1.473, 7.942, 19.889], [10.182, 10.347, 23.094], [3.159, 9.299, 19.411], [6.651, 0.591, 17.917], [6.423, 5.831, 18.457], [3.183, 6.57, 21.706], [6.684, 10.35, 23.093], [10.184, 9.099, 21.507], [8.834, 7.374, 16.066], [6.802, 4.156, 19.465], [8.499, 10.437, 19.491], [1.431, 2.437, 21.998], [8.434, 2.439, 21.995], [3.181, 10.346, 23.093], [8.437, 3.804, 23.472], [0.066, 1.633, 14.508], [8.481, 5.261, 19.683], [3.181, 5.099, 23.098], [6.685, 1.321, 21.703], [6.532, 3.26, 17.609], [4.933, 6.247, 23.524], [8.435, 9.053, 23.464], [4.923, 7.052, 17.584], [3.181, 9.098, 21.506], [1.796, 5.215, 16.453], [10.23, 2.79, 17.872], [4.677, 8.202, 15.897], [3.264, 3.853, 16.032], [9.37, 4.995, 12.144], [3.743, 5.414, 12.637], [5.678, 8.554, 13.711], [3.429, 2.319, 11.479], [10.069, 9.086, 16.082], [3.636, 7.345, 12.54], [4.617, 1.873, 16.06], [1.326, 5.229, 19.601], [3.574, 5.76, 18.55], [3.134, 9.323, 16.273], [6.746, 8.2, 17.794], [7.826, 2.356, 11.29], [10.386, 4.002, 15.677], [10.471, 8.048, 17.804]]}, "structure_after_r2SCAN": {"cell_angstrom": [10.5, 10.5, 29.0], "elements": "O Si Si Si O O O Si O O O O O O O Si O O Si Si O O Si O O Si O O Si O Si O Si O Si O O O Si O O O O O Si Si O O O Si O O O O Si O O Si O O O O O Si O Si O Si Si Si O O O O O Hf O Hf O O Hf Hf Hf Hf Hf O O O Hf O O O O Hf O Hf O O O O O O O O O O O O O Hf O Hf Hf O Hf Hf O O O O Hf Hf O O O Hf O O Hf O Hf Hf Hf O O O Hf O O O O Hf O O O O Mg Mg Mg La O Mg O O O O Mg O Mg La O", "tags": "11101010011010101100010010001110100001111110111101101010100001010011101011112111111121212122222122121222122212212221111121112221112222112212212111111111111111111", "positions_angstrom": [[8.87, 1.859, 15.893], [5.675, 9.5, 10.353], [8.505, 0.807, 14.674], [6.634, 8.382, 7.734], [6.885, 0.631, 14.74], [3.826, 2.789, 9.049], [6.328, 9.456, 11.815], [9.465, 2.589, 8.502], [0.504, 2.255, 8.038], [5.295, 1.967, 13.247], [10.398, 6.282, 11.108], [0.215, 10.23, 7.995], [4.465, 8.377, 10.405], [9.564, 5.928, 6.314], [4.955, 0.462, 10.08], [0.152, 10.073, 6.36], [8.699, 1.608, 13.169], [6.017, 2.754, 10.605], [8.408, 1.641, 6.065], [4.251, 2.934, 7.509], [5.741, 6.997, 7.736], [2.365, 9.32, 11.709], [5.97, 5.375, 7.657], [7.142, 5.053, 6.593], [5.299, 5.213, 11.538], [5.689, 0.572, 6.327], [8.088, 7.968, 7.191], [10.138, 7.206, 8.625], [10.329, 1.812, 12.844], [9.266, 9.956, 14.79], [6.39, 4.428, 10.679], [8.391, 1.663, 7.7], [3.734, 2.326, 13.06], [6.766, 9.087, 9.176], [2.854, 0.858, 6.373], [1.548, 0.157, 5.701], [4.211, 0.313, 5.657], [1.421, 0.727, 10.175], [0.343, 7.366, 10.071], [6.839, 3.376, 14.771], [3.351, 3.744, 13.766], [7.393, 6.69, 13.963], [10.636, 3.299, 12.44], [4.683, 4.481, 7.21], [8.631, 6.312, 14.857], [3.033, 7.966, 11.072], [8.12, 5.211, 16.098], [9.264, 2.21, 10.042], [3.076, 2.492, 6.448], [6.012, 1.973, 14.68], [7.806, 4.291, 11.431], [6.43, 4.784, 9.093], [9.751, 5.469, 14.065], [9.149, 4.119, 8.105], [6.762, 4.283, 16.108], [2.651, 0.53, 7.983], [2.019, 7.348, 9.978], [9.586, 7.378, 7.091], [9.504, 0.503, 5.666], [8.792, 3.213, 5.666], [6.974, 1.133, 5.476], [2.93, 1.071, 13.687], [6.045, 9.573, 6.821], [1.818, 0.963, 14.852], [5.433, 1.809, 7.364], [8.686, 4.574, 6.611], [10.529, 8.906, 10.587], [1.005, 10.031, 11.171], [4.587, 2.019, 10.252], [1.196, 0.878, 8.617], [0.288, 0.371, 12.328], [10.424, 8.464, 6.194], [8.743, 2.746, 19.544], [10.655, 0.276, 17.576], [1.882, 0.028, 19.434], [8.692, 6.772, 17.929], [10.585, 1.381, 21.539], [3.463, 4.17, 19.328], [5.297, 8.076, 19.565], [8.915, 7.962, 19.579], [5.256, 1.581, 17.958], [10.533, 4.197, 19.223], [10.682, 9.341, 19.193], [7.025, 9.496, 19.161], [7.085, 5.16, 22.927], [10.452, 5.56, 17.648], [5.336, 9.112, 23.292], [5.378, 3.017, 19.637], [5.336, 7.744, 21.821], [3.56, 2.915, 17.825], [3.581, 3.91, 21.342], [7.085, 6.628, 21.533], [10.588, 3.909, 21.344], [10.584, 5.159, 22.93], [3.583, 1.38, 21.536], [8.963, 1.431, 17.869], [5.332, 3.863, 23.292], [1.838, 9.109, 23.293], [5.266, 0.14, 19.464], [10.584, 6.628, 21.537], [3.645, 0.25, 17.556], [1.837, 3.862, 23.304], [1.834, 1.052, 23.354], [8.835, 1.055, 23.353], [1.788, 9.936, 15.366], [8.831, 6.307, 23.351], [7.092, 3.908, 21.344], [5.336, 1.053, 23.346], [3.374, 8.086, 17.559], [5.336, 2.494, 21.82], [7.092, 9.157, 21.338], [1.859, 1.504, 18.006], [1.834, 7.744, 21.819], [1.834, 6.305, 23.351], [8.836, 7.746, 21.819], [1.876, 6.552, 17.871], [2.141, 2.061, 16.013], [5.384, 5.141, 16.135], [1.814, 2.744, 19.696], [1.889, 7.97, 19.721], [10.585, 10.406, 22.924], [3.594, 9.319, 19.232], [7.045, 0.629, 17.77], [6.793, 5.858, 18.304], [3.587, 6.629, 21.537], [7.087, 10.409, 22.923], [10.587, 9.158, 21.337], [9.22, 7.385, 15.918], [7.189, 4.183, 19.293], [8.89, 10.452, 19.331], [1.834, 2.496, 21.828], [8.837, 2.498, 21.826], [3.584, 10.405, 22.923], [8.84, 3.863, 23.303], [0.463, 1.709, 14.367], [8.859, 5.29, 19.506], [3.584, 5.158, 22.928], [7.089, 1.38, 21.534], [6.894, 3.292, 17.447], [5.337, 6.306, 23.354], [8.838, 9.112, 23.294], [5.296, 7.028, 17.307], [3.584, 9.157, 21.336], [2.21, 5.216, 16.342], [10.642, 2.837, 17.728], [4.966, 8.041, 15.545], [3.662, 3.844, 15.894], [9.57, 4.915, 12.044], [3.549, 5.088, 12.267], [5.641, 7.769, 13.174], [3.544, 2.421, 11.466], [10.466, 9.049, 15.893], [3.372, 6.995, 12.331], [4.964, 2.038, 15.902], [1.737, 5.268, 19.446], [3.988, 5.791, 18.389], [3.545, 9.318, 16.038], [7.07, 8.225, 17.603], [7.89, 2.29, 11.314], [10.832, 3.992, 15.506], [10.943, 8.114, 17.616]]}, "run_times": ["melt and quench of 2 cells with the learned potential PET-MAD, 64 runs (161 atoms): 1,964 to 5,217 s each on 4 vCPUs (AMD EPYC, Intel Xeon).", "r²SCAN relaxation, 127 runs (161 atoms): 102 to 968 s each on 16 vCPUs (AMD EPYC, Intel Xeon).", "HSE06 single point, 4 runs (161 atoms): 380 to 702 s each on 16 vCPUs (AMD EPYC, Intel Xeon)."]}